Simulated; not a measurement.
{"formula": "CaPtCu", "space_group": "Imma", "property": "electric field gradients and quadrupole couplings", "method": {"name": "r²SCAN", "program": "dft", "known_error": "These runs use's own PAW data, which differ from the ground state's."}, "notes": ["The gradients are for atoms at rest. Vzz is the tensor's principal value of largest size. A coupling is the size of eQVzz/h, for the isotope's tabulated quadrupole moment Q (Stone, IAEA, INDC(NDS)-0833, 2021).", "Spin–orbit coupling is left out, which can move the gradients at and beside Pt. In our tests it moved some heavy elements' by next to nothing, and Bi's in Bi₂Se₃ by over half.", "We haven't compared a gradient at Pt with measurement, so the known error doesn't cover it."], "caution": "Some of these results are doubtful; see the notes after them.", "structure": {"cell": {"a": 5.079, "b": 5.573, "c": 7.404}, "sites": [["Ca", "4e", 0, 0.25, 0.6244], ["Pt", "4a", 0, 0, 0], ["Cu", "4c", 0.25, 0.25, 0.25]], "relaxed_in": "r²SCAN", "starting_structure": "a calculated one from the Alexandria database"}, "values": {"sites": {"Ca": {"Vzz_1e21_V_per_m2": -0.81, "asymmetry": 0.68, "isotope": "43Ca", "quadrupole_coupling_size_MHz": 0.794, "highest_NQR_line_MHz": 0.162}, "Pt": {"Vzz_1e21_V_per_m2": -34.7, "asymmetry": 0.36, "Vzz_axis": "at 43° to its shortest bond (to Cu)"}, "Cu": {"Vzz_1e21_V_per_m2": -6.02, "asymmetry": 0.79, "isotope": "63Cu", "quadrupole_coupling_size_MHz": 32.0, "highest_NQR_line_MHz": 17.6}}}, "ground_state": {"method": "r²SCAN", "program": "dft", "energy_above_hull_meV_per_atom": 0, "magnetic_order": "none"}, "notes_on_the_results": {"notes": ["By Löwdin's projections in the DFT code, Pt's d orbitals hold 9.16 electrons, and dxy + dx²−y² − (dxz + dyz)/2 − dz² is +0.09, with z along the axis of Vzz. These counts move charge from anions to cations, so they compare only between sites with like neighbours, and to about 0.03 electron. A positive imbalance makes Vzz more positive, but uneven p orbitals, which aren't counted, often outweigh it.", "The gradient at Pt is what is left of large parts that cancel.", "At Ca and Cu, a coarser mesh of k-points may change the gradient by up to a quarter, or by 0.04 × 10²¹ V/m² where it is small."]}, "run_times": {"this_property": ["r²SCAN single point with electric field gradients (6 atoms, 3,888 k-points): 83 s on 4 vCPUs (Intel Xeon).", "r²SCAN single point with electric field gradients on a coarser k-mesh as a check (6 atoms, 1,728 k-points): 24 s on 4 vCPUs (Intel Xeon).", "r²SCAN single point (6 atoms, 10×10×10 k-mesh): 25 s on 4 vCPUs (AMD EPYC).", "Together these used 8.8 vCPU-minutes."]}}